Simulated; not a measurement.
{"formula": "Ca2ZrF8", "space_group": "I-42m", "property": "second-order optical susceptibility", "method": {"name": "r²SCAN perturbation theory to third order, for the electrons at low frequency with the ions held", "program": "The DFT code, with our own scripts for the figures over directions", "known_error": "In our tests on 17 crystals with gaps over 1.5 eV in r²SCAN, a main entry was typically 15% from the one measured with infrared light and at worst 3 times it, in NaNO₂, and small entries were far rougher."}, "notes": ["The response has local fields but no excitons, and keeps r²SCAN's own gap, which is about 7.3 eV on its k-mesh, though a mesh can miss the band edges.", "d is half of χ⁽²⁾, in Voigt's notation with x, y and z along a, b and c. Symmetry, and Kleinman's at low frequency, gives the entries that aren't listed, and all change sign in the inverted crystal.", "A powder's d is Kurtz and Perry's root mean square over orientations, which ignores phase matching. The largest d is a size, without its sign.", "Miller's ratio is the powder's d over the cube of the mean linear susceptibility.", "The remaining notes are on the crystal's structure and ground state.", "The gap of a halide in r²SCAN is typically 25 to 35% too narrow, by our tests."], "values": {"powder_d_pm_per_V": 0.04, "largest_d_with_pump_and_harmonic_polarised_alike_pm_per_V": 0.06, "light_polarised_for_that_d": "at θ = 55° from z and φ = 45° from x", "d_pm_per_V": {"d14": 0.05}, "refractive_indices_for_light_polarised": {"across c": 1.505, "along c": 1.516}, "miller_ratio_pm_per_V": 0.021}, "structure": {"cell": {"a": 5.2, "c": 11.217}, "sites": [["Ca", "4e", 0, 0, 0.3274], ["Zr", "2a", 0, 0, 0], ["F", "8i", 0.1792, 0.1792, 0.1633], ["F", "8i", 0.2393, 0.2393, 0.4442]], "relaxed_in": "r²SCAN", "starting_structure": "a calculated one, made by putting other elements into a structure from the Materials Project or the Crystallography Open Database and relaxing it with the learned potential PET-OMat"}, "ground_state": {"method": "r²SCAN", "program": "dft", "energy_above_hull_meV_per_atom": 35, "magnetic_order": "none"}, "run_times": {"this_property": ["r²SCAN DFPT Raman tensors and χ⁽²⁾ with their ground state (11 atoms, 3×3×3 k-mesh, 4×4×4 k-mesh for the density and further k-points of its own for the field's response): 42 s on 16 vCPUs (Intel Xeon)."]}}